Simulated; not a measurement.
{"formula": "Ba2MgPt", "space_group": "R3m", "property": "electric field gradients and quadrupole couplings", "method": {"name": "r²SCAN+rVV10", "program": "our DFT code", "known_error": "In our tests on 74 crystals, 83 quadrupole couplings of various elements lay typically 10% from the measured ones, and within 25% four times in five, though small ones can be far off."}, "notes": ["The gradients are for atoms at rest. Vzz is the tensor's principal value of largest size. A coupling is the size of eQVzz/h, for the isotope's tabulated quadrupole moment Q (Stone, IAEA, INDC(NDS)-0833, 2021). A site's number counts its element's sites in the structure's order. The gradients are calculated with harder PAW data than usual, which can change the gradients at elements other than Pt by about a tenth.", "Spin–orbit coupling is left out, which can move the gradients at and beside Pt. In our tests it moved some heavy elements' by next to nothing, and Bi's in Bi₂Se₃ by over half.", "The gradient at Pt is what is left of large parts that cancel. In our repeats of gradients over 0.3 × 10²¹ V/m² that passed our other checks, our DFT code's and VASP's sizes differed by over a quarter at 3 of 36 sites of Pd and 12 of 55 of Pt."], "caution": "Some of these results are doubtful; see the notes after them.", "structure": {"cell": {"a": 4.622, "c": 25.333}, "sites": [["Ba", "3a", 0, 0, 0], ["Ba", "3a", 0, 0, 0.1732], ["Mg", "3a", 0, 0, 0.4199], ["Pt", "3a", 0, 0, 0.7539]], "relaxed_in": "r²SCAN+rVV10", "starting_structure": "a calculated one from the Alexandria database"}, "values": {"sites": {"Ba1": {"Vzz_1e21_V_per_m2": -0.65, "asymmetry": 0.0, "isotope": "137Ba", "quadrupole_coupling_size_MHz": 3.72, "highest_NQR_line_MHz": 1.86}, "Ba2": {"Vzz_1e21_V_per_m2": -1.75, "asymmetry": 0.0, "isotope": "137Ba", "quadrupole_coupling_size_MHz": 9.99, "highest_NQR_line_MHz": 5.0}, "Mg": {"Vzz_1e21_V_per_m2": 2.4, "asymmetry": 0.0, "isotope": "25Mg", "quadrupole_coupling_size_MHz": 11.6, "highest_NQR_line_MHz": 3.47}}}, "ground_state": {"method": "r²SCAN+rVV10", "program": "our DFT code", "energy_above_hull_meV_per_atom": 72, "magnetic_order": "none"}, "notes_on_the_results": {"notes": ["By Löwdin's projections, Pt's d orbitals hold 9.33 electrons, and dxy + dx²−y² − (dxz + dyz)/2 − dz² is +0.02, with z along the axis of Vzz. These counts move charge from anions to cations, so they compare only between sites with like neighbours, and to about 0.03 electron. A positive imbalance makes Vzz more positive, but uneven p orbitals, which aren't counted, often outweigh it.", "At Ba1, Ba2 and Mg, a coarser mesh of k-points may change the gradient by up to a quarter, or by 0.04 × 10²¹ V/m² where it is small."]}, "run_times": {"this_property": ["Our DFT code, r²SCAN+rVV10 single point with electric field gradients, 2 runs (4 atoms, 800 eV cutoff): 45 s (2,916 k-points) and 70 s (6,912 k-points) on 16 vCPUs (AMD EPYC).", "Our DFT code, r²SCAN+rVV10 single point (4 atoms, 1,728 k-points): 44 s on 4 vCPUs (AMD EPYC).", "Together these used 34 vCPU-minutes."]}}